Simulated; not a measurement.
{"formula": "K2MnTe2", "space_group": "Ibam", "property": "dielectric response", "method": {"name": "r²SCAN+rVV10 finite displacements for the vibrations and the Born charges, by forces and Berry phases, and HSE06 perturbation theory for the electronic permittivity, at 0 K, in its magnetic order", "program": "dft", "known_error": "In our tests of this method on magnetic insulators in which HSE06 gave a value, most of them with a U, the electronic permittivity was typically 5% from the measured one (12 crystals, whose mean errors reached 10%), and the static one typically 7% (15, many measured at room temperature, whose mean errors reached 21%)."}, "notes": ["The indices and the reflectance, at normal incidence, hold well below the gap and above the vibrations, and the polarisability is by Clausius and Mossotti's relation. A single permittivity is a mean over directions, and the single index and the reflectance follow from the mean electronic permittivity. The principal indices are listed lowest first, and the birefringence is their spread.", "Tensors have x along a and y in the plane of a and b, and a Born tensor is that of the atom at its site's listed position, with a row for each direction of the field.", "The listed frequencies are harmonic, at Γ and transverse, with each degenerate set given once. Stability away from Γ wasn't calculated.", "The values leave out spin–orbit coupling.", "The remaining notes are on the crystal's structure and ground state.", "Without a U, the gap in r²SCAN+rVV10 of a compound with moments on an open d shell can be several times too narrow.", "With spin–orbit coupling a gap in r²SCAN+rVV10 is usually too narrow, so it needn't be nearer the real one than the gap without.", "r²SCAN+rVV10 can choose the wrong magnetic order, or give one to a crystal that really has none."], "caution": "Some of these results are doubtful; see the notes after them.", "structure": {"cell": {"a": 7.399, "b": 14.101, "c": 6.797}, "sites": [["K", "8j", 0.1757, 0.357, 0], ["Mn", "4a", 0, 0, 0.25], ["Te", "8j", 0.201, 0.1089, 0]], "relaxed_in": "r²SCAN+rVV10", "starting_structure": "a measured one from the Crystallography Open Database"}, "values": {"static_permittivity": 7.02, "electronic_permittivity": 4.24, "ionic_permittivity": 2.78, "refractive_index": 2.06, "principal_refractive_indices": [2.0, 2.001, 2.172], "birefringence": 0.171, "reflectance_below_the_gap": 0.12, "electronic_polarisability_Å3_per_formula_unit": 22.0, "static_permittivity_tensor": [[7.04, 0, 0], [0, 6.27, 0], [0, 0, 7.74]], "electronic_permittivity_tensor": [[4.0, 0, 0], [0, 4.0, 0], [0, 0, 4.72]], "born_charges_e": [{"site": "K", "mean": 1.13, "tensor": [[1.17, 0.22, 0], [0.06, 1.14, 0], [0, 0, 1.08]]}, {"site": "Mn", "mean": 1.42, "tensor": [[1.04, 0, 0], [0, 1.05, 0], [0, 0, 2.17]]}, {"site": "Te", "mean": -1.84, "tensor": [[-1.69, -0.57, 0], [-0.56, -1.67, 0], [0, 0, -2.16]]}], "infrared_active_frequencies_cm-1": [66, 66, 89, 94, 106, 119, 124, 177, 195, 198], "permittivity_that_each_adds": [0.01, 0.01, 0.48, 0.22, 0.57, 0.45, 0.42, 0.44, 0.08, 0.1], "other_optical_frequencies_cm-1": [46, 56, 67, 72, 75, 94, 101, 101, 101, 114, 115, 118, 126, 135, 168, 168, 201], "highest_polar_longitudinal_frequency_cm-1": 207}, "ground_state": {"method": "r²SCAN+rVV10", "program": "dft", "energy_above_hull_meV_per_atom": 0, "magnetic_order": "antiferromagnetic"}, "notes_on_the_results": {"notes": ["Those differ slightly, which adds to the error of any difference between the runs, and can by itself fail a check.", "Perturbation theory here doesn't take r²SCAN with spin, so the electronic permittivity is HSE06's, on the same structure. The field's k-mesh was a little too coarse. So HSE06's response is corrected by half of the change that PBEsol+U shows from that mesh to a converged one, since HSE06's electronic permittivity changed by about that share in our tests. Uncorrected, the mean electronic permittivity is 4.19.", "Of the 2.78 that the ions add to the mean permittivity, 0.57 comes from the vibration at 106 cm⁻¹ (kinetic energy 80% K and 16% Te), 0.48 from that at 89 cm⁻¹ (79% K and 21% Te) and 0.45 from that at 119 cm⁻¹ (78% K and 22% Te). The polar vibrations' mean frequency, weighted by what each adds and taken over inverse squares, is 114 cm⁻¹.", "The lowest optical vibration's kinetic energy is 97% Te, and the highest one's 75% Mn and 22% Te.", "The structure's symmetry forbids piezoelectricity.", "For comparison, the crystal was relaxed again and calculated wholly in PBEsol, with a U of 3.9 eV on Mn, without dispersion forces. Its volume there is 1.6% larger. Its gap on the k-mesh is then 2.37 eV. That gives a mean electronic permittivity of 4.65 and a static one of 8.27, with the lowest vibration at 43 cm⁻¹. That relaxation, and any run in PBEsol with phonons or Berry phases, count in this record's times, but not in its values."]}, "run_times": {"this_property": ["r²SCAN+rVV10 finite-difference Γ-point phonons with their ground state (10 atoms, 48 k-points, spin-polarised): 3.3 min on 16 vCPUs (AMD EPYC).", "r²SCAN+rVV10 single point with Berry-phase polarisation, 11 runs (10 atoms, 5×5×5 k-mesh, spin-polarised): 18 to 39 s each on 16 vCPUs (AMD EPYC), summing to 5.7 min.", "HSE06 single point (10 atoms, 16 k-points, spin-polarised): 47 s on 16 vCPUs (Intel Xeon).", "HSE06 DFPT permittivity and Born charges with their ground state (10 atoms, 16 k-points, spin-polarised): 24 min on 32 vCPUs (AMD EPYC).", "PBEsol+U single point, 2 runs (10 atoms, spin-polarised): 12 s (32 k-points) and 28 s (135 k-points) on 4 vCPUs (AMD EPYC).", "PBEsol+U single point with band energies, 2 runs (10 atoms, 135 k-points, bands at 61 k-points, spin-polarised): 21 to 27 s each on 16 vCPUs (AMD EPYC).", "PBEsol+U single point with band energies, 2 runs (10 atoms, 135 k-points, bands at 24 k-points, spin-polarised): 44 to 49 s each on 4 vCPUs (AMD EPYC).", "PBEsol+U DFPT permittivity and Born charges with their ground state (10 atoms, 16 k-points, spin-polarised): 2.8 min on 4 vCPUs (AMD EPYC).", "PBEsol+U DFPT permittivity and Born charges with their ground state (10 atoms, 48 k-points, further k-points of its own for the field's response, spin-polarised): 44 s on 16 vCPUs (AMD EPYC).", "PBEsol+U relaxation (10 atoms, 32 k-points, spin-polarised, 6 steps): 34 s on 4 vCPUs (AMD EPYC).", "PBEsol+U relaxation (10 atoms, 135 k-points, spin-polarised, 2 steps): 14 s on 16 vCPUs (AMD EPYC).", "PBEsol+U DFPT Γ-point phonons, permittivity and Born charges with their ground state (10 atoms, 48 k-points, further k-points of its own for the field's response, spin-polarised): 84 s on 16 vCPUs (AMD EPYC).", "Together these used 17 vCPU-hours."]}}